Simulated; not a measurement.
{"formula": "ScCu4Zn2", "space_group": "I4/mmm", "property": "plasma frequency and Fermi velocity", "method": {"name": "r²SCAN", "program": "The DFT code and BoltzTraP2 26.3.1", "known_error": "In our tests on 28 metals, its plasma frequencies missed the measured ones by 13% in the median and were mostly too high, most of all in the magnets Fe and FeSn, at 1.7 and 2.6 times the measured."}, "notes": ["BoltzTraP2 interpolated the bands from 1316 irreducible k-points. The sums over the Fermi surface are at 300 K, without spin–orbit coupling. The plasma frequency is Drude's, unscreened. All electrons are taken to have one mean free path λ, which isn't calculated. Correlations that make electrons heavier are left out."], "values": {"plasma_frequency_eV": 5.58, "rms_fermi_velocity_1e5_m_per_s": 5.61, "resistivity_times_mean_free_path_1e-16_ohm_m2": 9.7, "lowest_plasma_frequency_eV": 5.29, "highest_plasma_frequency_eV": 5.72, "resistivity_times_mean_free_path_along_best_axis_1e-16_ohm_m2": 9.24, "resistivity_times_mean_free_path_along_worst_axis_1e-16_ohm_m2": 10.8}, "structure": {"cell": {"a": 6.272, "c": 4.841}, "sites": [["Sc", "2a", 0, 0, 0], ["Cu", "8h", 0.3075, 0.3075, 0], ["Zn", "4d", 0, 0.5, 0.25]], "relaxed_in": "r²SCAN", "starting_structure": "a calculated one from the Alexandria database"}, "ground_state": {"method": "r²SCAN", "program": "dft", "energy_above_hull_meV_per_atom": 31, "magnetic_order": "none"}, "notes_on_the_results": {"notes": ["The plasma frequency is 5.72 eV in the ab plane and 5.29 along c, with a root mean square of 5.58. On their own k-mesh, these sums have 0.51 states per eV and atom at the Fermi level.", "The resistivity times λ is 9.24 × 10⁻¹⁶ Ω m² in the ab plane and 10.8 along c, with a harmonic mean of 9.70.", "The remaining notes are on the crystal's structure and ground state.", "The crystal's relaxation began in space group C2/m with 7 atoms in the primitive cell, and ended within 0.03 Å of the higher symmetry of space group I4/mmm."]}, "run_times": {"this_property": ["r²SCAN single point with band energies, 2 runs (7 atoms, 8×8×8 k-mesh): 13 s (bands at 84 k-points) and 21 s (bands at 244 k-points) on 4 vCPUs (AMD EPYC).", "r²SCAN single point with band energies, 5 runs (7 atoms, 8×8×8 k-mesh): from 10 s (bands at 511 k-points) to 17 s (bands at 1,316 k-points) on 16 vCPUs (AMD EPYC), summing to 62 s.", "BoltzTraP2, band interpolation and Boltzmann transport, 4 runs (7 atoms, 4 bands): from 8 s (244 irreducible k-points) to 16 s (1,316 irreducible k-points) on 4 vCPUs, summing to 42 s.", "Together these used 22 vCPU-minutes."]}}